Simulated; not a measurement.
{"formula": "Hg2CdZnS4", "space_group": "I-42m", "property": "vacancy", "of": {"defect": "S vacancy", "charge": 0}, "method": {"name": "r²SCAN supercell, relaxed in a fixed cell", "program": "dft", "known_error": "In 25 pure metals the vacancy's energy was 0.3 eV from the measured one on average and up to 1.1 eV off, and five vacancies other than O's in compounds with a gap were 0.2 to 1.1 eV too low; no alloy or metallic compound was checked, and of magnetic compounds only two oxides, whose O vacancies were 0.3 and 0.9 eV too high."}, "notes": ["It is in a supercell of 64 atoms that repeats every 11.6 Å.", "In the compound the chemical potential of S is at most its element's, and wherever it is lower, the vacancy costs less by as much.", "Only the neutral defect was calculated, though in a crystal with a gap a charged one may cost less.", "The values leave out spin–orbit coupling."], "caution": "Some of these results are doubtful; see the notes after them.", "structure": {"cell": {"a": 5.783, "c": 11.514}, "sites": [["Hg", "4d", 0, 0.5, 0.25], ["Cd", "2a", 0, 0, 0], ["Zn", "2b", 0, 0, 0.5], ["S", "8i", 0.2349, 0.2349, 0.3835]], "relaxed_in": "r²SCAN", "starting_structure": "a calculated one from the Alexandria database"}, "values": {"formation_energy_with_its_atom_put_in_its_element_eV": 1.82, "the_same_with_no_atom_moved_eV": 3.05, "element_as": "orthorhombic S₈ (space group Fddd)", "change_of_net_moment_muB": 0.0}, "ground_state": {"method": "r²SCAN", "program": "dft", "energy_above_hull_meV_per_atom": 24, "magnetic_order": "none"}, "notes_on_the_results": {"notes": ["In the unrelaxed cell, electrons or holes crowd the bands, for which our own rough estimate has taken 0.24 eV off. Without such corrections, relaxing gains 1.47 eV.", "Relaxing moves the nearest atoms: 1 Zn by 0.62 Å outwards; 1 Cd by 0.10 Å inwards; 2 Hg by 0.79 Å inwards. The distances that shorten by 0.4 Å or more, to under 3.6 Å, are 1 Hg–Hg from 4.09 to 2.76 Å and 2 Cd–Hg from 4.08 to 3.25 Å.", "The crystal's gap in r²SCAN is 0.76 eV, and the vacancy leaves no level deep in it, and no free electrons or holes. Its filled levels lie in the valence band or near it, so any electrons that it frees lie that low, which doesn't rule out a deep donor.", "A learned potential (PET-OMat) gave DFT its first guess, and found no other low minimum by pushing the atoms around this vacancy. From the undistorted crystal, DFT reached the same energy.", "The remaining notes are on the crystal's structure and ground state.", "Without spin–orbit coupling, a narrow gap in r²SCAN of a compound of Sb, Te, Hg or Tl can be too wide as well as too narrow."]}, "run_times": {"this_property": ["The learned potential PET-OMat, relaxations of a supercell with a vacancy (63 atoms, 1 defect position): 61 s on 16 vCPUs (AMD EPYC).", "r²SCAN relaxation in a fixed cell, 3 runs (9 k-points): from 24 s (64 atoms, 5 steps) to 74 s (63 atoms, 10 steps) on 16 vCPUs (AMD EPYC), summing to 2.2 min.", "r²SCAN single point, 6 runs (63 atoms): from 23 s (9 k-points) to 57 s (32 k-points) on 16 vCPUs (AMD EPYC), summing to 4.4 min.", "r²SCAN single point (8 atoms, 72 k-points): 10 s on 4 vCPUs (AMD EPYC).", "Together these used 2.1 vCPU-hours.", "Its runs, timed or not, include those on the perfect crystal, but not any shared ones behind its element's energy."]}}